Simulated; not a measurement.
{"formula": "BaAg2SnS4", "space_group": "I222", "property": "relaxed structure and ground state", "method": {"name": "BEEF-vdW", "program": "VASP 6.6.1", "in_general": "The crystal is relaxed with density functional theory in VASP, a plane-wave PAW code, using BEEF-vdW, a nonlocal van der Waals functional that was trained on molecules, solids and surfaces, with spin. DFT starts from a learned potential's guess (PET-MAD or PET-OMat) where that lies near the starting structure, and from the starting structure too where the guess goes far. A few collinear magnetic orders are tried wherever a moment survives, and the relaxation keeps the starting symmetry unless such an order lowers it. All this is at 0 K, for perfectly ordered crystals, without zero-point energy, spin–orbit coupling or a Hubbard U. VASP gives the energies, forces and stresses, and our own optimiser moves the atoms and the cell, with the stress corrected for the finite cutoff."}, "values": {"volume_Å3_per_atom": 26.8, "density_g_per_cm3": 4.65, "formation_energy_eV_per_atom": -0.823, "band_gap_eV": 0.61, "least_direct_gap_eV": 1.25, "magnetic_order": "none"}, "structure": {"cell": {"a": 6.935, "b": 7.464, "c": 8.285}, "sites": [["Ag", "4i", 0, 0, 0.3114], ["Ba", "2b", 0.5, 0, 0], ["Sn", "2d", 0, 0.5, 0], ["S", "8k", 0.2032, 0.3134, 0.1709]], "relaxed_in": "BEEF-vdW", "starting_structure": "a measured one from the Crystallography Open Database", "before_relaxation": {"space_group": "I222", "cell": {"a": 6.854, "b": 7.127, "c": 8.117}, "sites": [["Ag", "4i", 0, 0, 0.2959], ["Ba", "2b", 0.5, 0, 0], ["Sn", "2d", 0, 0.5, 0], ["S", "8k", 0.2016, 0.3057, 0.1681]]}}, "measured": ["Measured at an unlisted temperature: a = 6.854 Å, b = 7.127 Å and c = 8.117 Å (Teske and Vetter, Zeitschrift für anorganische und allgemeine Chemie 427, 200, 1976; COD 1509717). The relaxed volume is 8.2% larger. In the measured cell, the relaxed fractional coordinates put every atom within 0.13 Å of its measured place."], "notes_on_the_results": {"notes": ["Relaxed BaAg₂SnS₄: space group I222, 8 atoms in the primitive cell, 26.80 Å³ per atom, 4.65 g/cm³", "Neighbours: Ag has 4 S (2 at 2.49 and 2 at 2.97 Å, the nearest two 173° apart) and 1 Ag at 3.13 Å [AgS₄, with angles of 89, 94, 134 and 173°]. Ba has 8 S (4 at 3.37 and 4 at 3.42 Å) [BaS₈ triangular dodecahedron]. Sn has 4 S at 2.44 Å [SnS₄ tetrahedron]. S has 1 Sn at 2.44 Å, 2 Ag at 2.49 and 2.97 Å and 2 Ba at 3.37 and 3.42 Å. The shortest Ag–Sn distance is 3.80 Å.", "DFT ends in this structure both from the starting structure and from a learned potential's guess.", "Formation energy: −0.823 eV per atom, from fcc Ag (space group Fm-3m), bcc Ba (space group Im-3m), grey Sn (space group Fd-3m) and orthorhombic S₈ (space group Fddd).", "Magnetism: no moments survive from a start with parallel spins.", "Band gap (BEEF-vdW): 0.61 eV, indirect, from the zone-boundary point k = (0, 0, 1) to Γ. The least direct gap is 1.25 eV, at the zone-boundary point k = (0, 0, 1). Here k is in the reciprocal axes of the conventional cell."]}, "run_times": {"this_calculation": ["VASP, BEEF-vdW single point, 5 runs (8 atoms): from 61 s (3×3×3 k-mesh, spin-polarised, light settings) to 2.3 min (128 k-points) on 16 vCPUs, summing to 7.9 min.", "The learned potential PET-OMat, finite-difference Hessian to precondition DFT's relaxation, 2 runs (8 atoms): 12 s each on 4 vCPUs (Intel Xeon).", "VASP, BEEF-vdW relaxation, 2 runs (8 atoms): 3.1 min (3×3×3 k-mesh, 6 steps) and 4.0 min (4×4×4 k-mesh, 4 steps) on 16 vCPUs.", "VASP, BEEF-vdW single point with band energies (8 atoms, 96 k-points, bands at 103 k-points): 3.7 min on 16 vCPUs (AMD EPYC).", "Together these used 5.0 vCPU-hours."]}}